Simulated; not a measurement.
{"formula": "Sr2CaLaS4", "space_group": "P2/m", "property": "electric field gradients and quadrupole couplings", "method": {"name": "r²SCAN+rVV10", "program": "dft", "known_error": "In our tests on 74 crystals, 83 quadrupole couplings of various elements lay typically 10% from the measured ones, and within 25% four times in five, though small ones can be far off."}, "notes": ["The gradients are for atoms at rest. Vzz is the tensor's principal value of largest size. A coupling is the size of eQVzz/h, for the isotope's tabulated quadrupole moment Q (Stone, IAEA, INDC(NDS)-0833, 2021). A site's number counts its element's sites in the structure's order."], "caution": "Some of these results are doubtful; see the notes after them.", "values": {"sites": {"Sr1": {"Vzz_1e21_V_per_m2": -0.93, "asymmetry": 0.53, "isotope": "87Sr", "quadrupole_coupling_size_MHz": 6.86, "highest_NQR_line_MHz": 1.12}, "Sr2": {"Vzz_1e21_V_per_m2": -0.84, "asymmetry": 0.05, "isotope": "87Sr", "quadrupole_coupling_size_MHz": 6.21, "highest_NQR_line_MHz": 1.03}, "Ca": {"Vzz_1e21_V_per_m2": -0.21, "asymmetry": 0.72, "isotope": "43Ca", "quadrupole_coupling_size_MHz": 0.208, "highest_NQR_line_MHz": 0.042}, "La": {"Vzz_1e21_V_per_m2": 1.49, "asymmetry": 0.88, "Vzz_axis": "at 49° to its shortest bond (to S)", "isotope": "139La", "quadrupole_coupling_size_MHz": 7.42, "highest_NQR_line_MHz": 1.46}, "S1": {"Vzz_1e21_V_per_m2": -0.96, "asymmetry": 0.01, "isotope": "33S", "quadrupole_coupling_size_MHz": 1.62, "highest_NQR_line_MHz": 0.808}, "S2": {"Vzz_1e21_V_per_m2": 1.0, "asymmetry": 0.02, "isotope": "33S", "quadrupole_coupling_size_MHz": 1.68, "highest_NQR_line_MHz": 0.842}}}, "structure": {"cell": {"a": 7.199, "b": 4.151, "c": 7.232, "beta": 109.34}, "sites": [["Sr", "1a", 0, 0, 0], ["Sr", "1e", 0.5, 0.5, 0], ["Ca", "1f", 0, 0.5, 0.5], ["La", "1g", 0.5, 0, 0.5], ["S", "2m", 0.2431, 0, 0.7383], ["S", "2n", 0.2484, 0.5, 0.2578]], "relaxed_in": "r²SCAN+rVV10", "starting_structure": "a calculated one from the Alexandria database"}, "ground_state": {"method": "r²SCAN+rVV10", "program": "dft", "energy_above_hull_meV_per_atom": 47, "magnetic_order": "none"}, "notes_on_the_results": {"notes": ["At La, a coarser mesh of k-points changes the gradient by 6%.", "At Sr1, Sr2, Ca, S1 and S2, a coarser mesh of k-points may change the gradient by up to a quarter, or by 0.04 × 10²¹ V/m² where it is small.", "Where the asymmetry is near 1, Vzz's sign and axis say little."]}, "run_times": {"this_property": ["r²SCAN+rVV10 single point with electric field gradients, 2 runs (8 atoms): 16 s (972 k-points) and 27 s (1,920 k-points) on 16 vCPUs (AMD EPYC)."]}}